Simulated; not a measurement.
{"fragment": "Rh(CH2CHCH2)(CO)2", "formula": "RhC5H5O2", "covered_by": "H*, 10 in the cell, or 9.9 a nm²", "face": "Rh(111)", "about": "Part of a network of reactions for the thermal atomic layer deposition of Rh on itself. The slab was cut from the crystal at rev-vdW-DF2's lattice (a = 3.811 Å), and is 6.6 Å thick, with its lowest 50% of atoms held. In rev-vdW-DF2's tests of this slab with Cl, CO and an adatom, a finer k-mesh than the energies' moved an energy of adsorption by up to 0.01 eV (0.6%), a wider cell (where the site was the same) by 0.04 eV (2.1%), and more held layers by 0.06 eV (3.0%), where the percentages are of those energies' mean size. The clean slab has no moment in rev-vdW-DF2, but r²SCAN+rVV10 has a magnetic state that is 3 meV an atom lower, which isn't used.", "method": "Plane-wave PAW DFT in our DFT code. rev-vdW-DF2 made the structures and vibrations, from starts that learned potentials proposed, and r²SCAN+rVV10, optB88-vdW and RPBE are single points on those structures. optB88-vdW is close kin to rev-vdW-DF2, so their agreement shows little. RPBE has no dispersion, so it binds large fragments too weakly, to the slab and to each other. A star marks what is adsorbed. Energies are electronic, with no zero-point energy unless they say so. PET-MAD ran with D3 dispersion. The slab is Rh64, with its lowest 32 atoms held, in a cell of 1.01 nm² by 25 Å, with a dipole correction. Its k-mesh is 2×2 shifted for structures and 3×3 shifted for energies, which are extrapolated from a Gaussian smearing of 0.2 eV. Each energy had a search for lower electronic states. rev-vdW-DF2's also tested for a magnet, and the other methods have spin only where it found one. In a bond or a structure the slab's atoms are marked (s) and the layer's (l), and z is from the slab's highest atom under the layer alone. Atoms count as bonded within 1.22 times the sum of their covalent radii plus 0.1 Å, and hollows of different stacking aren't told apart. Wavenumbers are with the slab held still, so by the reduced mass the stretch of a bond to one of its atoms is too low, by up to about half where that atom is much the lighter. The layer is held still too, so the stretch of a heavy atom's bond to one of its light atoms can be several times too low. The layer's copies are spectators, and whatever the equation names is added to them. Every structure has that same count, which stay whole on the slab but are arranged anew, and its energy is taken against the layer alone, as its own search arranged it, which needn't be the lowest way. What is added can squeeze the spectators into the rest of a small cell, which can cost more than on a wide face at this coverage. Only a metal atom that is added, bare or in a complex, may bond to spectators, and not if one of its ligands is their like. Any other bond to one counts as another species, and so as another step. Whether such a layer would form, or last at a process's temperature, isn't tested here.", "the_layer_alone_in_rev-vdW-DF2": {"copies_by_their_bonds": {"H to 3 Rh": 10}}, "known_errors": ["Against 9 binding energies of H, O and small molecules on Ru, Rh and Ir, derived from measurements, the mean absolute error was 0.33 eV (29% of the mean size) in rev-vdW-DF2, 0.49 (43%) in r²SCAN+rVV10, 0.33 (29%) in optB88-vdW and 0.29 (25%) in RPBE. In rev-vdW-DF2, all of them were too strong. RPBE's error is mostly that of NH₃ and two alkanes, which it binds too weakly or not at all. In rev-vdW-DF2, 7 differences between them of over 0.2 eV (0.61 on average) were 25% off, and 100% had the right sign. So rev-vdW-DF2 missed our pass mark (0.2 eV and 25%, with differences under 50% off and 85% right in sign). Trends between faces are barely tested. No measured case had a halogen, a precursor or a large ligand, or was on Mo or a compound.", "In all 26 whole reactions that were checked against tabulated enthalpies (of metal halides, carbonyls and RuO₄), all four methods put the way from the gaseous precursor to the film too far uphill, by a mean 1.6 to 1.9 eV a molecule (47% to 57% of the mean size). Their spread doesn't show this error, and how it's shared among the steps is unknown.", "That check is of clean faces. Among spectators only two values were checked, water's binding among O on Ru and CO's barrier to burning among O on Rh (with 0.44 of a layer, against the measured 0.5), and the mean absolute error was 0.18 eV (20% of the mean size) in rev-vdW-DF2, 0.33 (37%) in r²SCAN+rVV10, 0.18 (21%) in optB88-vdW and 0.27 (30%) in RPBE. These are too few for a pass.", "A lower arrangement may exist. A fragment that is no step's reactant has seldom had such a start.", "Of 161 random states and tops on covered faces, a search twice as long from another seed found one lower by over 0.1 eV for 29 (18%), by 1.12 eV at most, and only a higher one for 25. It found one for 1 of the 2 that had none.", "In 14 random cases with no spin in the narrower cells, VASP's r²SCAN+rVV10 gave the saddles' heights over their two ends within 0.008 eV of this program's on average (1.0% of their mean size), and 0.04 eV at worst."], "search": "The learned potential PET-MAD relaxed 56 starts, and then 32 changes to the lowest. The starts brought the free molecule down onto the layer or into a hole in it, or took its poses from the clean face, so a lower form may lie behind a barrier. Another learned potential relaxed the lowest again. DFT relaxed 5 of the proposed structures. The given state is from one that was taken from the path of a step.", "reaction": "Rh(CH2CHCH2)(CO)2(g) → Rh(CH2CHCH2)(CO)2*", "its_energy_eV": {"covered": {"rev-vdW-DF2": -3.04, "r²SCAN+rVV10": -3.52, "optB88-vdW": -3.04, "RPBE": -1.31, "range": "2.21 eV, 81% of their mean size (0.48 eV without RPBE)", "signs": "agree"}, "clean": {"rev-vdW-DF2": -3.27, "r²SCAN+rVV10": -3.78, "optB88-vdW": -3.25, "RPBE": -1.63}}, "rise_from_the_clean_face_eV": {"rev-vdW-DF2": 0.23, "r²SCAN+rVV10": 0.26, "optB88-vdW": 0.22, "RPBE": 0.32, "range": "0.10 eV, 39% of their mean size (0.04 eV without RPBE)", "signs": "agree"}, "entrance": "PET-MAD pressed the molecule through the layer onto the slab and lifted it off in several ways, and DFT relaxed only the highest point of the lowest one or two, with the height of its centre held and springs that keep its bonds from stretching far, which can raise it. A point whose layer then moved by over 0.8 Å is passed over, so the easiest way in may be lower. It lay 3.1 Å from the slab, and at -0.56 eV against the free molecule in rev-vdW-DF2. So no clear barrier over the gas was seen, but the potential may hide one further in.", "in_rev-vdW-DF2": {"bonded": "Rh to 3 Rh; C to 1 Rh (×2)", "bonded_on_the_clean_face": "Rh to 3 Rh; C to 1 Rh (×2)", "bonds_to_the_slab_Å": {"Rh1–Rh(s)": [2.58, 2.69, 2.7], "C10–Rh(s)": [1.95], "C12–Rh(s)": [1.95]}, "own_bonds_Å": {"Rh1–C2": 2.19, "Rh1–C5": 2.18, "C2–C5": 1.41, "Rh1–C7": 2.19, "C5–C7": 1.41, "Rh1–C10": 2.07, "C10–O11": 1.18, "Rh1–C12": 2.06, "C12–O13": 1.18}, "bader_charge_e": -0.07, "bader_charges_e": {"Rh1": 0.37, "C2": -0.11, "C5": -0.04, "C7": -0.11, "C10": 0.85, "O11": -1.1, "C12": 0.85, "O13": -1.1}, "work_function_eV": {"the_layer_alone": 5.47, "with_it": 4.85}, "wavenumbers_cm-1": "51 58 64 69 79 103 142 163 213 222 327 339 360 371 398 406 419 437 454 488 709 748 904 918 924 966 1011 1188 1218 1376 1455 1481 1816 1831 3013 3016 3067 3124 3126", "to_the_nearest_spectators_Å": ["H8–H(l) 2.59", "H3–H(l) 2.60", "C10–H(l) 3.08"], "structure_Å": "Rh1 0.00 0.00 2.14; C2 -1.62 0.45 3.55; H3 -2.46 0.00 3.01; H4 -1.75 1.49 3.87; C5 -0.67 -0.38 4.18; H6 0.00 0.03 4.95; C7 -0.39 -1.62 3.56; H8 -1.19 -2.15 3.03; H9 0.45 -2.22 3.90; C10 1.96 -0.64 2.05; O11 2.72 -0.85 2.92; C12 0.39 2.02 2.05; O13 0.59 2.78 2.93; Rh(s) 1.68 -0.60 0.12; Rh(s) 0.31 1.76 0.12; Rh(s) -1.08 -0.61 -0.13; H(l) -1.05 -3.68 0.95; H(l) -3.72 0.94 0.94; H(l) 4.35 0.96 0.93"}, "run_times": ["a search for a fragment's layers with the learned potential PET-MAD (88 atoms): 686 s on 16 vCPUs (AMD EPYC).", "anneals by molecular dynamics, and relaxations with a learned potential, and not DFT (74 atoms): 103 s on one shared H100.", "relaxations with a learned potential, and not DFT, 2 runs (74 to 87 atoms): 1 to 3 s each on one shared H100.", "rev-vdW-DF2 relaxation of a slab in our DFT code, 9 runs (74 to 87 atoms): 26 to 663 s each on 16 vCPUs (AMD EPYC, Intel Xeon).", "rev-vdW-DF2 single point on a slab in our DFT code, with a search for lower electronic states, 5 runs (74 to 87 atoms): 24 to 1,166 s each on 16 vCPUs (AMD EPYC, Intel Xeon).", "a search for a fragment's poses with the learned potential PET-MAD (77 atoms): 1,433 s on 16 vCPUs (AMD EPYC).", "a search for a fragment's poses among spectators with the learned potential PET-MAD (87 atoms): 975 s on 16 vCPUs (Intel Xeon).", "r²SCAN+rVV10 single point on a slab in our DFT code, with a search for lower electronic states, 3 runs (74 to 87 atoms): 130 to 272 s each on 16 vCPUs (AMD EPYC, Intel Xeon).", "optB88-vdW single point on a slab in our DFT code, with a search for lower electronic states, 3 runs (74 to 87 atoms): 91 to 186 s each on 16 vCPUs (Intel Xeon).", "RPBE single point on a slab in our DFT code, with a search for lower electronic states, 3 runs (74 to 87 atoms): 84 to 140 s each on 16 vCPUs (Intel Xeon).", "rev-vdW-DF2 force constants of an adsorbate by finite differences in our DFT code, 3 runs (87 atoms): 353 to 652 s each on 16 vCPUs (AMD EPYC).", "rev-vdW-DF2 relaxation with a molecule's height held in our DFT code, with the learned potential PET-MAD choosing the steps, 2 runs (87 atoms): 188 to 228 s each on 16 vCPUs (AMD EPYC, Intel Xeon)."]}